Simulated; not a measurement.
{"formula": "La2MnPt3As4", "space_group": "P-4m2", "property": "relaxed structure and formation energy", "method": {"name": "r²SCAN", "program": "our DFT code", "known_error": "On magnetic metals in our tests, it missed measured formation enthalpies by 0.08 eV per atom and volumes by 2% on average. Its competing phases and elements may have used any of our builds. Put on one zero, their energies agreed within 0.13 meV per atom in nine of ten, but about one magnetic run in fifty ended in another state."}, "notes": ["A learned potential took the relaxation's first steps, and DFT finished it. No distortion of lower symmetry was looked for, except any that an order of spins or orbitals brings, so the crystal may be unstable against one.", "The values with spin–orbit coupling rest on a further run, with no atom moved and the spins started along c. All the others leave it out. In our tests on six compounds, our DFT code and VASP differed by 0.01 eV per atom on average in the coupling's effect on the formation energy.", "The hull is built from a list of measured and predicted phases of these elements, in the same method. Most of those were relaxed by a learned potential and then loosely by DFT, which in a few left the potential's cell as it was.", "In our tests the cohesive energies of 22 transition metals missed by 0.4 eV per atom on average, and a compound carries its elements' errors in proportion.", "The states at the Fermi level are averaged over about 0.1 eV.", "A label such as Pt1 counts that element's sites, in the structure's order.", "Our list of phases has no other structure of this formula, so none was compared.", "r²SCAN can give a metal moments that are too large, or that the real one lacks, and can choose the wrong order."], "caution": "Some of these results are doubtful; see the notes after them.", "values": {"formation_energy_eV_per_atom": -1.011, "energy_above_hull_meV_per_atom": 128, "cohesive_energy_eV_per_atom": 4.97, "band_gap_eV": 0.0, "states_at_fermi_level_per_eV_per_atom": 0.34, "unenhanced_sommerfeld_coefficient_mJ_per_K2_per_mol_of_atoms": 0.81, "density_g_per_cm3": 10.18, "volume_Å3_per_atom": 19.86, "magnetic_order": "antiferromagnetic", "kind_of_order_is_decided_in_this_method": false, "net_moment_μB_per_formula_unit": 0.0, "formation_energy_with_spin_orbit_eV_per_atom": -0.996, "band_gap_with_spin_orbit_eV": 0.0, "states_at_fermi_level_with_spin_orbit_per_eV_per_atom": 0.35, "dimensions_of_bonding": 3, "is_polar": false, "nearest_neighbours_Å": {"Pt–As": 2.51, "Mn–As": 2.59, "La–As": 3.31}, "neighbours": {"La": "8 As (4 at 3.31 and 4 at 3.38 Å), 6 Pt (4 at 3.39 and 2 at 3.41 Å) and 2 Mn at 3.41 Å [1 more As at 3.93 Å]", "Mn": "4 As at 2.59 Å, 4 Pt at 3.14 Å and 4 La at 3.41 Å [MnAs₄ tetrahedron, angles 106 to 118°]", "Pt1": "4 As at 2.59 Å, 4 Mn at 3.14 Å and 4 La at 3.41 Å [PtAs₄ tetrahedron, angles 106 to 118°]", "Pt2": "5 As (4 at 2.51 and 1 at 2.52 Å) and 4 La at 3.39 Å [distorted PtAs₅ square pyramid]", "As1 and As2": "4 Pt at 2.51 Å and 4 La at 3.31 Å", "As3": "3 Pt (1 at 2.52 and 2 at 2.59 Å), 2 Mn at 2.59 Å and 4 La at 3.38 Å"}, "shortest_distances_of_other_pairs_Å": {"Pt–Pt": 3.93}, "lowest_mixture_of_other_formulas": [{"formula": "La5Pt2As5", "space_group": "P-3m1", "share_of_atoms": 0.4, "formation_energy_eV_per_atom": -1.656, "structure_is_from": "our own calculations"}, {"formula": "PtAs2", "space_group": "Pa-3", "share_of_atoms": 0.3, "formation_energy_eV_per_atom": -0.592, "structure_is_from": "the Materials Project"}, {"formula": "MnPt", "space_group": "P4/mmm", "share_of_atoms": 0.2, "formation_energy_eV_per_atom": -0.76, "structure_is_from": "the Materials Project"}, {"formula": "LaPtAs", "space_group": "P6_3/mmc", "share_of_atoms": 0.1, "formation_energy_eV_per_atom": -1.473, "structure_is_by_analogy": true}], "energy_above_that_mixture_meV_per_atom": 128}, "structure": {"cell": {"a": 4.437, "c": 10.091}, "sites": [["La", "2g", 0, 0.5, 0.2563], ["Mn", "1a", 0, 0, 0], ["Pt", "1b", 0.5, 0.5, 0], ["Pt", "2g", 0, 0.5, 0.6173], ["As", "1c", 0.5, 0.5, 0.5], ["As", "1d", 0, 0, 0.5], ["As", "2g", 0, 0.5, 0.8671]], "relaxed_in": "r²SCAN", "before_relaxation": {"source": "a calculated one from the Alexandria database", "space_group": "P-4m2", "cell": {"a": 4.451, "c": 10.103}, "sites": [["La", "2g", 0, 0.5, 0.2554], ["Mn", "1a", 0, 0, 0], ["Pt", "1b", 0.5, 0.5, 0], ["Pt", "2g", 0, 0.5, 0.6202], ["As", "1c", 0.5, 0.5, 0.5], ["As", "1d", 0, 0, 0.5], ["As", "2g", 0, 0.5, 0.8694]]}}, "notes_on_the_results": {"notes": ["Through its 8 As, La shares faces with 4 La and 5 Pt, edges with 4 La, 2 Mn and 2 Pt, and corners with 4 La, 4 Mn and 8 Pt. Through its 4 As, Mn shares edges with 4 La and 4 Pt, and corners with 8 La, 4 Mn (Mn–As–Mn 118°) and 4 Pt. Through its 4 As, Pt1 shares edges with 4 La and 4 Mn, and corners with 8 La and 8 Pt (Pt–As–Pt 118 to 121°). Through its 5 As, Pt2 shares faces with 5 La, edges with 4 Pt, and corners with 4 La, 2 Mn and 6 Pt (Pt–As–Pt 121 to 124°).", "The formation energy is relative to double hcp La, antiferromagnetic δ-Mn (lower in r²SCAN than its usual form), fcc Pt and black As (not its usual form).", "The magnetic order is undecided, since the lowest states are too close to rank with confidence."]}, "run_times": {"relaxation_and_ground_state": ["The learned potential PET-OMat, first guess at the structure, which DFT may not use (10 atoms): 8 s on 4 vCPUs (AMD EPYC).", "Our DFT code, r²SCAN single point, 6 runs (10 atoms, spin-polarised): from 10 s (75 k-points) to 40 s (432 k-points) on 4 vCPUs (AMD EPYC), summing to 2.0 min.", "Our DFT code, r²SCAN single point, 8 runs (spin-polarised): from 18 s (10 atoms, 486 k-points) to 48 s (40 atoms, 49 k-points, light settings) on 16 vCPUs, summing to 4.1 min.", "Our DFT code, r²SCAN relaxation, 2 runs (spin-polarised, 5 steps): 19 s (10 atoms, 196 k-points) and 53 s (20 atoms, 100 k-points) on 16 vCPUs.", "Our DFT code, r²SCAN single point with band energies (20 atoms, 243 k-points, bands at 60 k-points, spin-polarised): 94 s on 16 vCPUs (Intel Xeon).", "Our DFT code, r²SCAN single point with density of states (20 atoms, 75 k-points, 600-point k-mesh for the density of states, spin-polarised): 63 s on 16 vCPUs (Intel Xeon).", "Our DFT code, r²SCAN+SOC single point with density of states (20 atoms, 75 k-points, 600-point k-mesh for the density of states): 3.6 min on 16 vCPUs (Intel Xeon).", "Together these used 3.2 vCPU-hours."]}}